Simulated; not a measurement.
{"formula": "ZnS", "space_group": "F-43m", "property": "core-level binding energy in X-ray photoemission", "of": {"line": "S 2p3/2"}, "method": {"name": "HSE06 without the valence electrons' spin–orbit coupling, with a core electron taken out of one atom in a supercell of 32 atoms, and the valence electrons relaxed (ΔSCF)", "program": "dft", "known_error": "In our tests without moments, this calculation in HSE06 missed 25 measured lines of B to Ti by 0.45 eV on average, mostly on the low side."}, "notes": ["The hole leaves the supercell charged. The DFT code adds 0.45 eV for its periodic images, with the electrons' permittivity of 5.4 that it gives in r²SCAN.", "Counted from the valence band's top, an energy tells as much of that top as of the atom's charge, and a spectrum that is counted from the Fermi level would lie higher.", "The energies are the calculation's own, with no measured line to set their scale. In the supercell, the DFT code's search for a lower state of the electrons was off. Satellites, vibrations and surfaces are left out.", "The remaining notes are on the crystal's structure and ground state.", "The gap in r²SCAN is typically 20 to 30% too narrow, by our tests."], "values": {"binding_energy_from_the_valence_band_top_eV": 160.31, "counted_from": "the valence band's top"}, "structure": {"cell": {"a": 5.39}, "sites": [["Zn", "4a", 0, 0, 0], ["S", "4c", 0.25, 0.25, 0.25]], "relaxed_in": "r²SCAN", "starting_structure": "a measured one from the Crystallography Open Database"}, "ground_state": {"method": "r²SCAN", "program": "dft", "energy_above_hull_meV_per_atom": 0, "magnetic_order": "none"}, "notes_on_the_results": {"notes": ["The same calculation in plain r²SCAN gives 162.84 eV. Part of that difference is the core's own, and alike in all of the element's crystals."]}, "run_times": {"this_property": ["HSE06 single point (2 atoms, 128 k-points): 6 s on 16 vCPUs (AMD EPYC).", "r²SCAN DFPT permittivity and Born charges with their ground state (2 atoms, 432 k-points, 432-point k-mesh for the density and further k-points of its own for the field's response): 7 s on 4 vCPUs (AMD EPYC).", "pydefect, image-charge correction: 2 s on 4 vCPUs (AMD EPYC).", "HSE06 ΔSCF core-level binding energy from a ground state and a spin-polarised core-hole run (32 atoms, 2×2×2 k-mesh): 2.7 min on 16 vCPUs (AMD EPYC).", "r²SCAN single point (2 atoms, 128 k-points): 4 s on 4 vCPUs (AMD EPYC).", "r²SCAN ΔSCF core-level binding energy from a ground state and a spin-polarised core-hole run (32 atoms, 2×2×2 k-mesh): 14 s on 16 vCPUs (AMD EPYC).", "Together these used 50 vCPU-minutes."]}}